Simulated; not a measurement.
{"material": "amorphous Si₆₃Ba₂₀B₁₇ oxide", "nominal_atomic_percent": {"B": 6.26, "Ba": 7.37, "O": 63.17, "Si": 23.2}, "how_its_cells_were_made": "The learned potential PET-MAD-S 1.6 cooled 6 melts of about 99 atoms (starting temperature 4100 to 4400 K) at 110 to 120 K/ps, with its pressure corrected to DFT's, to 45% of their starting temperature, and then to 300 K in a few ps. VASP, in r²SCAN+rVV10 without spin, then relaxed each glass's atoms and volume at 0 K. Springs kept the hot anions from pairing. So fast a quench leaves more disorder than a real glass has, and the composition may really crystallise or unmix.", "cell": "Number 4 of 6. One cell's values scatter about the glass's.", "atoms_in_the_cell": {"B": 6, "Ba": 7, "O": 62, "Si": 23}, "structure": {"method": "A learned potential's quench, last relaxed in r²SCAN+rVV10 by our DFT code.", "cubic_cell_side_angstrom": 11.322, "positions_angstrom": {"B": [[2.74, 1.61, 1.09], [4.82, 9.81, 6.05], [2.75, 1.34, 3.44], [0.2, 11.31, 0.15], [8.66, 2.21, 4.14], [3.17, 2.13, 7.86]], "Ba": [[0.39, 2.43, 6.4], [4.3, 8.29, 3.18], [0.02, 7.31, 4.75], [3.1, 4.41, 4.26], [5.61, 1.68, 5.7], [8.95, 7.47, 0.71], [5.32, 5.4, 0.37]], "O": [[3.84, 10.59, 5.53], [9.52, 7.13, 8.3], [8.66, 2.46, 2.79], [3.03, 2.53, 6.61], [1.25, 10.78, 6.31], [8.12, 9.23, 5.59], [2.56, 2.38, 11.3], [1.41, 5.94, 2.95], [9.27, 8.22, 3.4], [2.03, 8.97, 4.46], [4.78, 8.43, 6.08], [1.25, 4.86, 6.23], [8.0, 10.36, 0.79], [4.81, 3.65, 10.05], [11.24, 6.21, 9.82], [2.02, 2.04, 8.69], [0.83, 7.02, 7.64], [6.66, 0.81, 2.28], [2.13, 5.14, 8.89], [10.33, 11.28, 0.8], [6.42, 3.38, 1.52], [5.06, 5.74, 3.51], [7.99, 1.34, 4.83], [7.51, 3.54, 6.68], [6.84, 2.37, 8.91], [2.2, 8.35, 10.29], [9.26, 2.14, 8.14], [8.65, 4.56, 8.76], [7.24, 6.26, 2.04], [0.48, 1.02, 10.64], [3.31, 7.02, 1.38], [5.96, 10.46, 6.43], [7.13, 8.92, 8.17], [2.17, 1.93, 2.28], [3.97, 10.28, 10.14], [10.81, 0.3, 7.88], [1.99, 0.33, 4.02], [6.94, 9.61, 3.14], [10.93, 8.59, 10.15], [5.03, 7.34, 8.6], [1.6, 10.54, 8.92], [11.01, 9.03, 7.73], [1.04, 10.24, 0.34], [3.18, 8.92, 7.92], [4.39, 1.66, 8.35], [0.7, 7.67, 1.08], [9.48, 3.23, 4.88], [5.43, 10.18, 1.04], [7.16, 6.39, 7.66], [7.07, 7.18, 10.28], [3.84, 1.89, 3.93], [3.25, 6.42, 6.83], [9.02, 0.02, 9.85], [1.67, 5.34, 0.28], [5.48, 1.01, 10.66], [8.24, 1.68, 0.4], [6.87, 7.37, 4.37], [0.48, 3.57, 10.11], [7.4, 4.79, 4.38], [9.24, 5.45, 6.3], [8.24, 11.15, 7.38], [3.47, 0.45, 1.02]], "Si": [[2.24, 10.42, 5.06], [1.41, 2.25, 10.18], [1.82, 6.46, 1.48], [6.65, 7.47, 8.79], [7.42, 2.21, 1.75], [7.9, 8.59, 4.09], [6.79, 10.61, 1.86], [8.88, 0.25, 0.12], [6.65, 5.97, 3.5], [4.59, 11.18, 0.02], [9.28, 0.53, 8.36], [4.07, 7.69, 7.37], [5.32, 2.27, 9.59], [0.87, 8.7, 11.17], [1.05, 5.11, 10.13], [0.52, 10.38, 7.72], [11.03, 7.59, 8.74], [1.84, 5.76, 7.41], [8.41, 4.28, 5.5], [8.68, 5.89, 7.79], [2.79, 9.54, 9.36], [8.01, 3.18, 8.2], [7.42, 9.85, 6.9]]}}, "density": {"method": "The volume that VASP's r²SCAN+rVV10 gave after the learned potential's quench.", "known_error": "It was 4% from the measured density (root mean square) in 45 oxide glasses and dense films.", "g_per_cm3": 3.05}, "thermal_conductivity": {"method": "Calculated by the harmonic theory of Allen and Feldman, in r²SCAN+rVV10 without spin, by our plane-wave PAW DFT code. That relaxed the cell's atoms again at its volume, to 0.003 eV/Å, and found its force constants by perturbation theory, at 500 eV and Γ. They were interpolated to 4×4×4 wavevectors, with the long-ranged forces of the Born charges. A mode's diffusivity sums its couplings to the others by the heat flux, and we gave that sum's delta function a Gaussian's standard deviation of 1.5 meV, which is four spacings of the lower half of the modes. The modes have Bose–Einstein statistics, and the structure is frozen at every temperature. Anharmonicity, the long free paths of sound waves, any electrons' heat and a film's interfaces are left out.", "known_error": "It usually reads low, and it failed its check on films. For about 55 bulk oxide glasses at room temperature, it gave a median 0.8 of the measured value, and 0.65 to 1.1 for eight in ten. About a quarter of those were measured as diffusivities, which we multiplied by our own heat capacities. For 19 oxide and nitride films the median was 0.8 too, but that range was 0.5 to 1.6, and it predicted the changes between one laboratory's films no better than assuming none. In–Zn and In–Ga–Zn oxides read 0.45 to 0.75, and no oxide of Hf or Zr could be checked. Other temperatures are nearly unchecked, and the cold values can be much lower still, as Si₃N₄'s was at 100 K.", "at_300_k_w_per_m_k": 0.639, "along_x_y_and_z_at_300_k_w_per_m_k": [0.646, 0.678, 0.594], "by_temperature_w_per_m_k": {"100 K": 0.343, "150 K": 0.456, "200 K": 0.536, "250 K": 0.595, "300 K": 0.639, "400 K": 0.702, "500 K": 0.742, "600 K": 0.769}}, "dielectric_response": {"method": "Perturbation theory in r²SCAN+rVV10 by our DFT code, on a shifted 2×2×2 mesh, with the ions' part from the harmonic modes at Γ. One soft mode can dominate that part in a cell.", "known_error": "These weren't themselves checked against measurements. In 356 oxide cells both constants were a median 2% above those of a method in VASP, whose static constant erred by about 25% against measured oxides. That one was 1.6 to 1.8 times too high for five of nine films with much La or Zr, and only 0.4 to 0.6 of the four highest measured constants, those of Nb₂O₅, SrTa₂O₆, LaLuO₃ and a bismuth borate.", "electronic_dielectric_constant": 2.43, "static_dielectric_constant": 6.33, "mean_born_charges_e": {"B": 2.13, "Ba": 2.6, "O": -1.69, "Si": 3.21}}, "run_times": ["r²SCAN+rVV10 relaxation, perturbation theory with a field and Allen–Feldman sums in our DFT code (98 atoms): 410 s on 16 vCPUs (AMD EPYC)."]}